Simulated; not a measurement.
{"formula": "Ca2AsP", "space_group": "P3m1", "property": "relaxed structure and formation energy", "method": {"name": "r²SCAN+rVV10", "program": "dft"}, "notes": ["A learned potential took the relaxation's first steps, and DFT finished it. No distortion of lower symmetry was looked for, except any that an order of spins or orbitals brings, so the crystal may be unstable against one.", "The hull is built from a list of measured and predicted phases of these elements, in the same method. Most of those were relaxed by a learned potential and then loosely by DFT, which in a few left the potential's cell as it was.", "A label such as Ca1 counts that element's sites, in the structure's order.", "The formation energy is relative to fcc Ca, grey As and black P (measured enthalpies usually start from red P or else from white P, which lies higher)."], "caution": "Some of these results are doubtful; see the notes after them.", "structure": {"cell": {"a": 4.504, "c": 5.681}, "sites": [["Ca", "1a", 0, 0, 0], ["Ca", "1b", "1/3", "2/3", 0.4868], ["As", "1c", "2/3", "1/3", 0.7154], ["P", "1c", "2/3", "1/3", 0.2746]], "relaxed_in": "r²SCAN+rVV10", "before_relaxation": {"source": "a calculated one from the Alexandria database", "space_group": "P3m1", "cell": {"a": 4.54, "c": 5.692}, "sites": [["Ca", "1a", 0, 0, 0], ["Ca", "1b", "1/3", "2/3", 0.4852], ["As", "1c", "2/3", "1/3", 0.7175], ["P", "1c", "2/3", "1/3", 0.2715]]}}, "values": {"formation_energy_eV_per_atom": -1.252, "energy_above_hull_meV_per_atom": 38, "cohesive_energy_eV_per_atom": 4.01, "band_gap_eV": 0.17, "gap_is_direct": false, "least_direct_gap_eV": 1.21, "density_g_per_cm3": 3.1, "volume_Å3_per_atom": 24.95, "magnetic_order": "none", "dimensions_of_bonding": 3, "is_polar": true, "nearest_neighbours_Å": {"As–P": 2.5, "Ca–P": 2.87}, "neighbours": {"Ca1": "3 P at 3.03 Å and 3 As at 3.06 Å [distorted CaP₃As₃ trigonal prism]", "Ca2": "3 P at 2.87 Å and 3 As at 2.91 Å", "As": "1 P at 2.50 Å and 6 Ca (3 at 2.91 and 3 at 3.06 Å)", "P": "1 As at 2.50 Å and 6 Ca (3 at 2.87 and 3 at 3.03 Å)"}, "shortest_distances_of_other_pairs_Å": {"Ca–Ca": 3.8}, "lowest_mixture_of_other_formulas": [{"formula": "CaAs", "space_group": "P-62m", "share_of_atoms": 0.5, "formation_energy_eV_per_atom": -1.292, "structure_is_from": "the Materials Project"}, {"formula": "CaP", "space_group": "P-62m", "share_of_atoms": 0.5, "formation_energy_eV_per_atom": -1.288, "structure_is_from": "the Materials Project"}], "energy_above_that_mixture_meV_per_atom": 38}, "notes_on_the_results": {"notes": ["With a gap as narrow as this crystal's, r²SCAN+rVV10 can put the wrong valley lowest, as it does in Ge.", "Through its 3 P, each Ca shares edges with 3 Ca, and corners with 9 Ca (Ca–P–Ca 96 to 174°). That count leaves out As.", "Another structure of this formula, one from Alexandria in space group P-6m2, lies 21 meV per atom below the crystal. That structure has a formation energy of −1.273 eV per atom and 24.9 Å³ per atom, and is listed with 8 atoms in its primitive cell. On its own mesh of k-points, that structure's gap is 0.4 eV in r²SCAN+rVV10 (a full calculation, which looks between those k-points, may find it up to 1 eV narrower, or closed).", "No moments survive from a start with parallel spins.", "The band gap is indirect, from Γ to A. The least direct gap lies at A.", "In r²SCAN+rVV10, a gap as narrow as this crystal's is often half the real one, or less."], "on_the_method": {"known_error": "On compounds with a large volume per atom in our tests, it missed measured formation enthalpies by 0.06 eV per atom and volumes by 1.7% on average. Its competing phases and elements may have used any of our builds. Put on one zero, their energies agreed within 0.13 meV per atom in nine of ten, but about one magnetic run in fifty ended in another state."}}, "run_times": {"relaxation_and_ground_state": ["The learned potential PET-MAD, first guess at the structure, which DFT may not use (4 atoms): 16 s on 4 vCPUs (Intel Xeon).", "r²SCAN+rVV10 single point, 2 runs (4 atoms): 9 s (100 k-points, spin-polarised) and 10 s (448 k-points) on 4 vCPUs (AMD EPYC).", "r²SCAN+rVV10 relaxation (4 atoms, 240 k-points, 6 steps): 12 s on 4 vCPUs (AMD EPYC).", "r²SCAN+rVV10 single point with band energies, 4 runs (4 atoms, 288 k-points): from 8 s (bands at 8 k-points) to 16 s (bands at 132 k-points) on 4 vCPUs (AMD EPYC), summing to 42 s.", "Together these used 5.9 vCPU-minutes."]}}